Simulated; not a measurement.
{"formula": "SrAuO2", "space_group": "C2/m", "property": "refractive index and optical absorption", "method": {"name": "r²SCAN by independent particles, moved to HSE06's gap, without excitons, local fields, phonons or spin–orbit coupling", "program": "dft", "known_error": "In our tests on 54 crystals with direct gaps over 1.2 eV, it missed the refractive index measured below the gap by 3% on average, while Abbe numbers were about a quarter too high, and absorption near the edge was often only half the measured."}, "notes": ["If p, d or f levels of Au form a band edge, spin–orbit coupling mixes them, which can brighten a weak or forbidden transition, though not one that parity forbids, and can shrink the spread between polarisations.", "If this gap lies between the filled and the empty d levels of Au, excitations within that shell can absorb light far below it.", "The onsets share the error of HSE06's gap. In our one test on a compound with trivalent Cu, Ag or Au, the mixed-valent AgO, HSE06's gap was a few tenths of an eV narrower than the measured one, though it often overstates other metals' gaps between d levels.", "Coordinates of k are in the reciprocal axes of the conventional cell.", "The remaining notes are on the crystal's structure and ground state.", "In our tests on compounds of Rh, Ir, Pd, Pt or Au with oxygen or a halogen, the gap in r²SCAN was typically 30 to 50% narrower than HSE06's, which may itself be too wide."], "caution": "Some of these results are doubtful; see the notes after them.", "structure": {"cell": {"a": 7.088, "b": 9.851, "c": 3.624, "beta": 89.94}, "sites": [["Sr", "4e", 0.25, 0.25, 0], ["Au", "2c", 0, 0, 0.5], ["Au", "2d", 0, 0.5, 0.5], ["O", "4h", 0, 0.2058, 0.5], ["O", "4i", 0.2508, 0, 0.7725]], "relaxed_in": "r²SCAN", "starting_structure": "a calculated one from the Materials Project"}, "values": {"refractive_index_at_long_wavelengths": 2.36, "electronic_permittivity": 5.56, "refractive_index_at_589_nm": 2.54, "refractive_index_at_589_nm_by_polarisation": {"at 19° from c": 2.18, "at 19° from a": 2.65, "along b": 2.76}, "birefringence_at_long_wavelengths": 0.406, "birefringence_at_589_nm": 0.577, "abbe_number": 8.1, "onset_of_direct_absorption_at_1_per_μm_eV": 3.02, "onset_above_band_gap_eV": 0.14, "onset_of_direct_absorption_at_10_per_μm_eV": 3.13, "direct_absorption_at_589_nm_per_μm": 0, "efficiency_of_an_ideal_solar_cell_0.5_μm_thick_by_direct_absorption_percent": 4.4}, "ground_state": {"method": "r²SCAN", "program": "dft", "energy_above_hull_meV_per_atom": 49, "magnetic_order": "none"}, "notes_on_the_results": {"notes": ["Every transition is moved up by 0.84 eV, which makes the least direct gap 2.94 eV, as in HSE06. The band gap in HSE06 is 2.88 eV, and without phonons nothing is absorbed between the two.", "The transition across r²SCAN's least direct gap, at a point near k = (0, 1, 0.13), is weak: its Kane energy 2|p|²/m is 0.02 eV, as a mean over polarisations. No transition at that point up to 3.0 eV higher has a mean Kane energy of 1 eV.", "Some polarisation reaches 1 per μm at 3.01 eV, and at 3.09 eV all of them do, a spread of 0.08 eV. The first polarisation lies along b and the last at 45° from a, 90° apart.", "Up to 10 eV, the mean ε₂, smoothed, has peaks of 7.9 at 3.6 eV and 4.6 at 6.3 eV.", "Sunlight (AM1.5G) offers 2.5 mA/cm² above the band gap of 2.88 eV, of which a film 500 nm thick on a mirror, with no reflection at its front, absorbs 1.8 by direct transitions. With only the radiative loss of a perfect absorber with that gap, a film's efficiency would be 4.4%.", "Spin–orbit coupling, which is left out, narrows the least direct gap by 0.12 eV, and may move the onsets by as much.", "In hindsight, the test on AgO probably shows no error of HSE06's."]}, "run_times": {"this_property": ["HSE06 single point with band energies (8 atoms, 96 k-points, bands at 3 k-points): 14 s on 16 vCPUs (AMD EPYC).", "r²SCAN single point with independent-particle optics, 2 runs (8 atoms, 120 k-points): 15 s (1 k-point for the optics, 23 empty bands) and 4.9 min (37 empty bands) on 4 vCPUs (AMD EPYC).", "Together these used 24 vCPU-minutes."]}}